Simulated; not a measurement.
{"formula": "MnAu2Zn5", "space_group": "I4/mmm", "property": "plasma frequency and Fermi velocity", "method": {"name": "r²SCAN", "program": "The DFT code and BoltzTraP2 26.3.1", "known_error": "In our tests on 28 metals, its plasma frequencies missed the measured ones by 13% in the median and were mostly too high, most of all in the magnets Fe and FeSn, at 1.7 and 2.6 times the measured."}, "notes": ["BoltzTraP2 interpolated the bands from 1467 irreducible k-points. The sums over the Fermi surface are at 300 K, without spin–orbit coupling. The plasma frequency is Drude's, unscreened. All electrons are taken to have one mean free path λ, which isn't calculated. Correlations that make electrons heavier are left out.", "These are the figures of the magnetic order that is given, and can change much with that order.", "The remaining notes are on the crystal's structure and ground state.", "r²SCAN can give a metal moments that are too large, or that the real one lacks, and can choose the wrong order."], "structure": {"cell": {"a": 3.97, "c": 15.142}, "sites": [["Mn", "2a", 0, 0, 0], ["Au", "4e", 0, 0, 0.234], ["Zn", "2b", 0, 0, 0.5], ["Zn", "8g", 0, 0.5, 0.1187]], "relaxed_in": "r²SCAN", "starting_structure": "a calculated one from the Alexandria database"}, "values": {"plasma_frequency_eV": 5.39, "rms_fermi_velocity_1e5_m_per_s": 7.69, "resistivity_times_mean_free_path_1e-16_ohm_m2": 14.0, "lowest_plasma_frequency_eV": 3.4, "highest_plasma_frequency_eV": 6.15, "resistivity_times_mean_free_path_along_best_axis_1e-16_ohm_m2": 11.1, "resistivity_times_mean_free_path_along_worst_axis_1e-16_ohm_m2": 29.4}, "ground_state": {"method": "r²SCAN", "program": "dft", "energy_above_hull_meV_per_atom": 66, "magnetic_order": "antiferromagnetic"}, "notes_on_the_results": {"notes": ["The plasma frequency is 6.15 eV in the ab plane and 3.40 along c, with a root mean square of 5.39. On their own k-mesh, these sums have 0.28 states per eV and atom at the Fermi level.", "The resistivity times λ is 11.1 × 10⁻¹⁶ Ω m² in the ab plane and 29.4 along c, with a harmonic mean of 14.0."]}, "run_times": {"this_property": ["r²SCAN single point with band energies, 12 runs (16 atoms, 392 k-points, spin-polarised): from 21 s (bands at 98 k-points) to 88 s (bands at 489 k-points) on 16 vCPUs, summing to 9.8 min.", "BoltzTraP2, band interpolation and Boltzmann transport, 5 runs (16 atoms, 18 bands): from 9 s (44 irreducible k-points) to 29 s (1,467 irreducible k-points) on 4 vCPUs (AMD EPYC), summing to 82 s.", "Together these used 2.7 vCPU-hours."]}}